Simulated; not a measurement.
{"formula": "CuZn2WO6", "space_group": "P1", "property": "relaxed structure and formation energy", "method": {"name": "r²SCAN+U (U = 3 eV on Cu and 3 eV on W)", "program": "dft", "known_error": "On oxides, oxysalts and halides of mono- and divalent Cu in our tests, each left out of the fit of its elements' energies, it missed measured formation enthalpies by 0.02 eV per atom on average. Its competing phases and elements may have used any of our builds. Put on one zero, their energies agreed within 0.13 meV per atom in nine of ten, but about one magnetic run in fifty ended in another state."}, "notes": ["A learned potential took the relaxation's first steps, and DFT finished it. No distortion of lower symmetry was looked for, except any that an order of spins or orbitals brings, so the crystal may be unstable against one.", "The values with spin–orbit coupling rest on a further run, with no atom moved and the spins started along c. All the others leave it out.", "The hull is built from a list of measured and predicted phases of these elements, in the same method. Most of those were relaxed by a learned potential and then loosely by DFT, which in a few left the potential's cell as it was.", "The energies of the metals with a U, and of O₂, F₂ and Cl₂, each have a shift that is fitted to measured formation enthalpies.", "A label such as Zn1 counts that element's sites, in the structure's order.", "The formation energy is relative to Cu's fitted energy, hcp Zn, W's fitted energy and O₂'s fitted energy.", "Its gap is called direct or indirect in the zone of the magnetic cell, which is twice as large as the crystal's primitive cell and folds its bands.", "The formation energy isn't corrected for spin–orbit coupling.", "In our tests on ten oxides and oxychlorides of divalent Cu, the gap in r²SCAN with a U missed measured ones by 0.4 eV on average, and was from 1.0 too narrow to 0.4 too wide.", "r²SCAN+U can choose the wrong magnetic order, or give one to a crystal that really has none."], "caution": "Some of these results are doubtful; see the notes after them.", "structure": {"cell": {"a": 4.943, "b": 5.342, "c": 5.318, "alpha": 63.91, "beta": 63.51, "gamma": 89.91}, "sites": [["Cu", "1a", 0, 0, 0], ["Zn", "1a", 0.2033, 0.6926, 0.5346], ["Zn", "1a", 0.75, 0.1418, 0.554], ["W", "1a", 0.4928, 0.497, 0.0029], ["O", "1a", 0.145, 0.2449, 0.1272], ["O", "1a", 0.2508, 0.7477, 0.1341], ["O", "1a", 0.4878, 0.3345, 0.3901], ["O", "1a", 0.5595, 0.7538, 0.5774], ["O", "1a", 0.7942, 0.3035, 0.825], ["O", "1a", 0.8842, 0.8109, 0.8151]], "relaxed_in": "r²SCAN+U (U = 3 eV on Cu and 3 eV on W)", "before_relaxation": {"source": "a calculated one from the Materials Project", "space_group": "P1", "cell": {"a": 4.991, "b": 5.377, "c": 5.426, "alpha": 65.06, "beta": 63.88, "gamma": 89.82}, "sites": [["Cu", "1a", 0, 0, 0], ["Zn", "1a", 0.1937, 0.664, 0.5535], ["Zn", "1a", 0.7517, 0.1411, 0.5459], ["W", "1a", 0.4902, 0.5023, 0.0049], ["O", "1a", 0.1391, 0.2489, 0.124], ["O", "1a", 0.2364, 0.7436, 0.1493], ["O", "1a", 0.4832, 0.3387, 0.3917], ["O", "1a", 0.5466, 0.7525, 0.5923], ["O", "1a", 0.7877, 0.2957, 0.8277], ["O", "1a", 0.8782, 0.8052, 0.8212]]}}, "values": {"formation_energy_eV_per_atom": -1.68, "energy_above_hull_meV_per_atom": 78, "band_gap_eV": 2.02, "gap_is_direct": false, "least_direct_gap_eV": 2.15, "density_g_per_cm3": 7.19, "volume_Å3_per_atom": 10.95, "magnetic_order": "antiferromagnetic", "kind_of_order_is_decided_in_this_method": true, "net_moment_μB_per_formula_unit": 0.0, "band_gap_with_spin_orbit_eV": 1.99, "dimensions_of_bonding": 3, "is_polar": true, "nearest_neighbours_Å": {"W–O": 1.84, "Cu–O": 1.92, "Zn–O": 1.92}, "neighbours": {"Cu": "6 O (4 at 1.92 to 2.01 and 2 at 2.53 to 2.73 Å) [CuO₆ octahedron, uneven bonds, angles 81 to 103°]", "Zn1": "5 O (3 at 1.92 to 1.96, 1 at 2.28 and 1 at 2.56 Å) [2 more O at 2.88 to 2.90 Å]", "Zn2": "6 O (5 at 1.93 to 2.21 and 1 at 2.75 Å) [1 more O at 3.21 Å]", "W": "6 O at 1.84 to 2.09 Å [WO₆ octahedron, uneven bonds, angles 78 to 98°]", "O1": "1 W at 1.85 Å, 1 Cu at 1.97 Å and 1 Zn at 2.05 Å", "O2": "2 Zn at 1.92 and 2.75 Å, 1 W at 1.95 Å and 1 Cu at 1.95 Å", "O3": "1 W at 1.84 Å, 2 Zn at 1.93 and 2.56 Å and 1 Cu at 2.73 Å", "O4": "2 Zn at 1.92 and 2.21 Å, 1 W at 1.93 Å and 1 Cu at 2.53 Å", "O5 and O6": "1 W at 1.94 to 2.09 Å, 1 Cu at 1.92 to 2.01 Å and 2 Zn at 1.96 to 2.28 Å"}, "shortest_distances_of_other_pairs_Å": {"Cu–Zn": 2.96, "Zn–W": 3.04, "Zn–Zn": 3.28, "Cu–W": 3.62}, "lowest_mixture_of_other_formulas": [{"formula": "ZnWO4", "space_group": "P2/c", "share_of_atoms": 0.6, "formation_energy_eV_per_atom": -2.089, "structure_is_from": "the Materials Project"}, {"formula": "CuO", "space_group": "C2/c", "share_of_atoms": 0.2, "formation_energy_eV_per_atom": -0.813, "structure_is_from": "the Materials Project"}, {"formula": "ZnO", "space_group": "P6_3mc", "share_of_atoms": 0.2, "formation_energy_eV_per_atom": -1.71, "structure_is_from": "the Materials Project"}], "energy_above_that_mixture_meV_per_atom": 78}, "notes_on_the_results": {"notes": ["Through its 6 O, Cu shares edges with 4 Zn, and corners with 3 Zn and 6 W. Through its 5 O, Zn1 shares edges with 1 Cu and 2 W, and corners with 3 Cu, 5 Zn (Zn–O–Zn 110 to 126°) and 1 W. Through its 6 O, Zn2 shares a face with 1 W, edges with 3 Cu, and corners with 5 Zn (Zn–O–Zn 110 to 126°) and 3 W. Through its 6 O, W shares a face with 1 Zn, edges with 2 Zn, and corners with 6 Cu and 4 Zn.", "Another structure of this formula, one from the Materials Project in space group P2_1/c, lies 18 meV per atom above the crystal.", "Occupations of the d shells' natural orbitals, out of 1 for each spin, with U = 3 eV on Cu and 3 eV on W: Cu, majority 1.00 × 2, 0.99 × 3 and minority 1.00 × 2, 0.99, 0.98, 0.33; W, 0.40, 0.39, 0.35, 0.33 × 2 in both spins.", "The electrons with a U may settle in several states, and this is the lowest that a search found in this cell."]}, "run_times": {"relaxation_and_ground_state": ["The learned potential PET-MAD, first guess at the structure, which DFT may not use (10 atoms): 15 s on 4 vCPUs (Intel Xeon).", "r²SCAN+U single point, 9 runs: from 11 s (10 atoms, 96 k-points, light settings) to 39 s (10 atoms, 100 k-points, spin-polarised) on 4 vCPUs (AMD EPYC), summing to 3.4 min.", "r²SCAN+U single point, 9 runs (spin-polarised): from 7 s (20 atoms, 48 k-points, light settings) to 38 s (20 atoms, 196 k-points) on 16 vCPUs (AMD EPYC), summing to 2.6 min.", "r²SCAN+U search for the lowest filling of the orbitals, 2 runs (spin-polarised, light settings): 18 s (20 atoms, 18 k-points) and 20 s (10 atoms, 3×3×3 k-mesh) on 4 vCPUs (AMD EPYC).", "r²SCAN+U relaxation (10 atoms, 100 k-points, spin-polarised, 7 steps): 20 s on 16 vCPUs (AMD EPYC).", "r²SCAN+U single point with band energies, 4 runs (20 atoms, spin-polarised): from 14 s (32 k-points, bands at 15 k-points) to 53 s (196 k-points, bands at 59 k-points) on 16 vCPUs (AMD EPYC), summing to 2.3 min.", "r²SCAN+U+SOC single point with band energies (20 atoms, 32 k-points, bands at 15 k-points): 32 s on 16 vCPUs (AMD EPYC).", "Together these used 1.8 vCPU-hours."]}}